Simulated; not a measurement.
{"formula": "KSrIrH6", "space_group": "F-43m", "property": "refractive index and optical absorption", "method": {"name": "r²SCAN with spin–orbit coupling, by independent particles, with the shift that would give HSE06's gap without the coupling, and without excitons, local fields or phonons", "program": "dft", "known_error": "In our tests it missed 15 measured gaps of compounds of Tl, Pb or Bi by 0.4 eV on average, mostly too low, and eight refractive indices were 4% too high."}, "notes": ["Each transition is smeared by 0.1 eV, which limits how well an onset is placed.", "If this gap lies between the filled and the empty d levels of Ir, excitations within that shell can absorb light far below it.", "The onsets share the error of HSE06's gap. In our tests on nine compounds of Pd, Pt or Ir without moments, none an oxide, fluoride or chloride, HSE06 missed the measured gap by 0.3 eV on average, either way.", "The remaining notes are on the crystal's structure and ground state.", "The gap in r²SCAN is typically 20 to 30% too narrow, by our tests.", "With spin–orbit coupling a gap in r²SCAN is usually too narrow, so it needn't be nearer the real one than the gap without."], "structure": {"cell": {"a": 7.741}, "sites": [["K", "4a", 0, 0, 0], ["Sr", "4b", 0.5, 0.5, 0.5], ["Ir", "4c", 0.25, 0.25, 0.25], ["H", "24g", 0.0336, 0.25, 0.25]], "relaxed_in": "r²SCAN", "starting_structure": "a calculated one, made by putting other elements into a structure from the Materials Project or the Crystallography Open Database and relaxing it with the learned potential PET-OMat"}, "values": {"refractive_index_at_long_wavelengths": 1.86, "electronic_permittivity": 3.47, "refractive_index_at_589_nm": 1.9, "abbe_number": 32, "onset_of_direct_absorption_at_1_per_μm_eV": 4.92, "onset_above_band_gap_eV": 0.71, "onset_of_direct_absorption_at_10_per_μm_eV": 5.51, "direct_absorption_at_589_nm_per_μm": 0, "efficiency_of_an_ideal_solar_cell_0.5_μm_thick_by_direct_absorption_percent": 0.0}, "ground_state": {"method": "r²SCAN", "program": "dft", "energy_above_hull_meV_per_atom": 0, "magnetic_order": "none"}, "notes_on_the_results": {"notes": ["Every transition is moved up by 1.00 eV, which without the coupling would make the least direct gap 4.59 eV, as in HSE06. The coupling narrows r²SCAN's least direct gap by 0.30 eV, to 3.29 eV, which the shift makes 4.29 eV. It narrows r²SCAN's band gap by 0.36 eV, and the same change turns the 4.58 eV in HSE06 into 4.21 eV.", "Direct absorption that is under 1 per μm, but can still matter in a thick piece, begins at the least direct gap of 4.29 eV.", "Up to 11 eV, the mean ε₂, smoothed by 0.1 eV, has peaks of 5.3 at 7.6 eV, 4.3 at 8.3 eV and 4.2 at 10.6 eV.", "Without the coupling, by the same functional and shift, absorption would reach 1 per μm at 4.86 eV, which is 0.28 eV above its band gap of 4.58 eV; the index at 589 nm would be 1.90; the Abbe number would be 31.7; a film's efficiency would be 0.0%."]}, "run_times": {"this_property": ["r²SCAN single point (9 atoms, 5×5×5 k-mesh): 5 s on 4 vCPUs (Intel Xeon).", "HSE06 single point (9 atoms, 4×4×4 k-mesh): 9 s on 16 vCPUs (Intel Xeon).", "r²SCAN+SOC single point with band energies (9 atoms, 5×5×5 k-mesh, with a search for the band edges over many further k-points): 3 s on 16 vCPUs (AMD EPYC).", "r²SCAN+SOC single point with independent-particle optics (9 atoms, 5×5×5 k-mesh, 30×30×30 k-mesh for the optics, 116 bands): 92 s on 16 vCPUs (Intel Xeon).", "r²SCAN single point with independent-particle optics (9 atoms, 5×5×5 k-mesh, 30×30×30 k-mesh for the optics, 58 bands): 15 s on 16 vCPUs (AMD EPYC).", "r²SCAN single point with independent-particle optics (9 atoms, 5×5×5 k-mesh, 58 bands, k·p interpolation between the k-points): 19 s on 4 vCPUs (Intel Xeon).", "Together these used 33 vCPU-minutes."]}}